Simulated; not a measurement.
{"formula": "SrLa2Sn2", "space_group": "P4/mbm", "property": "electric field gradients and quadrupole couplings", "method": {"name": "r²SCAN", "program": "dft", "known_error": "In our tests on 74 crystals, 83 quadrupole couplings of various elements lay typically 10% from the measured ones, and within 25% four times in five, though small ones can be far off."}, "notes": ["The gradients are for atoms at rest. Vzz is the tensor's principal value of largest size. A coupling is the size of eQVzz/h, for the isotope's tabulated quadrupole moment Q (Stone, IAEA, INDC(NDS)-0833, 2021).", "Spin–orbit coupling is left out, which can move the gradients at and beside Sn. In our tests it moved some heavy elements' by next to nothing, and Bi's in Bi₂Se₃ by over half."], "caution": "Some of these results are doubtful; see the notes after them.", "values": {"sites": {"Sr": {"Vzz_1e21_V_per_m2": 2.21, "asymmetry": 0.0, "isotope": "87Sr", "quadrupole_coupling_size_MHz": 16.3, "highest_NQR_line_MHz": 2.72}, "La": {"Vzz_1e21_V_per_m2": 7.55, "asymmetry": 0.35, "Vzz_axis": "at right angles to c", "isotope": "139La", "quadrupole_coupling_size_MHz": 37.6, "highest_NQR_line_MHz": 7.96}, "Sn": {"Vzz_1e21_V_per_m2": 17.6, "asymmetry": 0.03}}}, "structure": {"cell": {"a": 8.503, "c": 4.755}, "sites": [["Sr", "2a", 0, 0, 0], ["La", "4h", 0.1752, 0.6752, 0.5], ["Sn", "4g", 0.3799, 0.8799, 0]], "relaxed_in": "r²SCAN", "starting_structure": "a guess, made by putting other elements into a known structure and scaling its cell"}, "ground_state": {"method": "r²SCAN", "program": "dft", "energy_above_hull_meV_per_atom": 64, "magnetic_order": "none"}, "notes_on_the_results": {"notes": ["At Sr and Sn, a coarser mesh of k-points may change the gradient by up to a quarter, or by 0.04 × 10²¹ V/m² where it is small."]}, "run_times": {"this_property": ["r²SCAN single point with electric field gradients, 2 runs (10 atoms): 12 s (576 k-points) and 21 s (1,152 k-points) on 16 vCPUs (AMD EPYC)."]}}